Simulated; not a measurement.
{"formula": "In7Ga4", "space_group": "P-6m2", "property": "optical response and colour of a metal", "method": {"name": "r²SCAN", "program": "dft", "known_error": "In our tests on 21 metals, its reflectance near 633 nm missed the measured one by 4 percentage points in the median, but by 19 to 28 in copper, TiN and AuAl₂, and in an earlier test by 38 in VN."}, "notes": ["The spectrum is that of independent particles, without local fields or spin–orbit coupling. The free electrons' damping isn't calculated, but taken as 0.1 eV. The transitions between bands are smeared by 0.1 eV, and their lifetimes, which would smooth peaks and dips, are left out.", "A reflectance is a flat surface's at normal incidence, and the colour is that of its mirror reflection in daylight. They and ε are means over polarisations. The film is free-standing and has that mean ε, and the sunlight is AM1.5G. The sphere is far smaller than the wavelength, and a value for a range is a mean over photon energy.", "The lowest plasmon is taken as the first energy at which ε₁ rises through zero with an ε₂ under 2, or under 5 if that zero is sharp. The strongest peak of energy loss can lie far higher. Over 8 eV ε₁ often grazes zero, so the plasmon can be many eV wide, and another zero could have counted. Its energy hasn't been tested against measurement."], "values": {"unscreened_plasma_energy_of_free_electrons_eV": 6.15, "least_unscreened_plasma_energy_over_polarisations_eV": 6.07, "polarisation_of_plasmon_and_onset": "none, as they are those of the mean ε", "lowest_plasmon_eV": 11.77, "interband_onset_eV": null, "reflectance_percent": {"450 nm": 85, "550 nm": 86, "633 nm": 86, "650 nm": 86}, "permittivity_at_633_nm": {"ε1": -38, "ε2": 22}, "interband_ε2": {"0.5 eV": 279, "0.75 eV": 129, "1 eV": 77, "1.25 eV": 51, "1.5 eV": 39, "2 eV": 21, "3 eV": 7.4, "5 eV": 1.5}, "plasmonic_quality_−ε1/ε2_at_633_nm": 1.7, "colour_CIELAB": {"L*": 94, "a*": 0, "b*": 1, "C*": 1}, "sunlight_absorbed_by_an_opaque_piece_percent": 13, "daylight_through_a_10_nm_film_percent": 13, "width_of_hyperbolic_range_eV": 0.0, "absorption_of_a_small_sphere_in_water_um2_per_um3": {"400 to 700 nm": 5.1, "700 to 1350 nm": 1.2}, "mean_interband_ε2_from_800_to_2500_nm": 99}, "structure": {"cell": {"a": 8.427, "c": 4.309}, "sites": [["In", "1a", 0, 0, 0], ["In", "3j", 0.5253, 0.4747, 0], ["In", "3k", 0.1775, 0.8225, 0.5], ["Ga", "1c", "1/3", "2/3", 0], ["Ga", "3k", 0.7873, 0.2127, 0.5]], "relaxed_in": "r²SCAN", "starting_structure": "a calculated one from the Alexandria database"}, "ground_state": {"method": "r²SCAN", "program": "dft", "energy_above_hull_meV_per_atom": 76, "magnetic_order": "none"}, "notes_on_the_results": {"notes": ["The free electrons' plasma energy is 6.15 eV (6.1 across c and 6.3 along c). With the transitions between bands, the lowest plasmon lies at 11.77 eV, where the mean ε₁ rises through zero and ε₂, with the free electrons' part, is 0.13.", "The mean ε₂ of the transitions between bands is already over 1 at 0.3 eV, the lowest energy that is looked at, so no onset is given. A clear window, in which it stays under 1 just above the plasmon, is looked for only where the plasmon lies under 5 eV.", "At 633 nm, depending on the polarisation, it reflects 86% across c and 84% along c, a contrast of 2 points.", "The absorption of a small sphere of it in water has no strong, clear peak between 0.5 and 5 eV, but rises to 84 μm² per μm³ by 5 eV. The sphere's plasmon needs ε₁ near −3.5 and a small ε₂."]}, "run_times": {"this_property": ["r²SCAN single point with independent-particle optics (11 atoms, 250 k-points, 148 bands, k·p interpolation between the k-points): 1.8 min on 4 vCPUs (AMD EPYC)."]}}